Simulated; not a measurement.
{"conductor": "Ta (bcc)", "space_group": "Im-3m (229)", "shape": "a free-standing wire along [110]", "atoms_in_the_bare_cut's_repeat": "Ta36", "nominal_diameter_nm_at_r²SCAN's_lattice": 1.33, "series": ["The wires of Ta (bcc) along [110]", "Conductors' bare wires of about 1.25 nm in diameter"], "about": "The ballistic conductance counts the channels that are open along the current, with the atoms at rest. It's the most that this perfect periodic structure could pass, with ideal contacts, and isn't a resistivity: a real line conducts far less once it's longer than a mean free path, and roughness can scatter its surface's states most.", "method": "Plane-wave PAW DFT in VASP, in r²SCAN, PBEsol, RPBE and PBEsol+SOC, at 450 eV, with the datasets Ta_pv, about 11 Å of vacuum and no dipole correction. The structure is r²SCAN's, and in PBEsol and RPBE it's scaled evenly to that method's own bulk volume, without being relaxed again. PBEsol+SOC adds spin–orbit coupling to PBEsol's converged potential, without further self-consistency. The self-consistent run, which gives the work function, has a Gaussian smearing of 0.06 eV, and k-points that span 60 Å or more. In its fixed potential we took the bands and their slopes at 42 k-points in r²SCAN, on a mesh that is 3 times as fine near the Fermi level. Our own script then continued each level linearly across its cell of that mesh, found the chemical potential at 300 K, and averaged the number of open channels over the electrons' energies. The bulk's values are calculated likewise, along the same direction. The nominal diameter and cross-section are those of a cylinder that holds the conductor's atoms at the bulk's mean volume for an atom. The excess energy is at 0 K, over as much of the bulk crystal as its atoms make. 1 fΩ m² is 10⁻¹⁵ Ω m², and one quantum is 77.5 µS.", "structure_found_by": "Of the round cuts of about this diameter through the crystal, we took the one that breaks the fewest bonds for its girth, by a count of bonds and not by DFT. It keeps r²SCAN's bulk lattice along its axis, in the shortest repeat. PBEsol relaxed all its atoms, both as cut and from a shaken start with no symmetry. The shaken one ended no lower, to within 10 meV, so r²SCAN then relaxed the other. Longer repeats and other packings weren't searched, so it needn't be the lowest form, and a real wire might reconstruct or break up. r²SCAN's relaxation has 0.1 eV of smearing, and k-points that span 40 Å or more. With those it also tried a start with parallel moments and one with mixed signs. The cell is 0.061 eV lower with moments, so it was relaxed again with them, and the other methods start from those. Each method's final run also started from larger moments, whose state is taken, with no further relaxation, if it's over 3 meV lower. Another magnetic order may be lower still.", "tests": "Our sums gave free electrons' exact conductance within 1% in one, two and three dimensions, but they can miscount at a node or a small gap, usually upwards, unless the mesh there is very fine. Several metals' bulk conductances are within about 1% of those that a second code, our DFT code, gave by another method, and CoSi's and CuAl2's within 3%. A finer mesh moved most tested bulks' by at most about 1%. In six wires, of Cu, Ru, Mo, NiAl, CoSi and NbAs, a cutoff of 600 eV, 5 Å more vacuum or denser k-points in the self-consistent run moved r²SCAN's conductance by at most 1.3%, its excess energy by 0.2% and its work function by 0.09 eV (2%). Two other settings matter more. ", "lab_check": "The conductance hasn't been checked against measurements. The work functions missed our check, on 24 clean faces of ten elements, in films of 1.5 nm or more, against Derry, Kern and Worth's recommended values (as arXiv:1902.07811 quotes them). On average r²SCAN's were 0.28 eV (5.9%) off, PBEsol's 0.20 eV (4.2%) and RPBE's 0.41 eV (8.7%), mostly too low, where our mark was 5%. Their changes between faces were 38 to 43% off, against a mark of 35%, though about 89% had the right sign.", "doubts": ["Some of these results are doubtful; see the notes after them."], "results": {"r²SCAN": {"ballistic_conductance_along": {"[110]": {"in_quanta_of_2e2_over_h": 9.71, "per_area_of_the_cross_section_per_fOhm_m2": 0.54, "the_bulk's_per_fOhm_m2": 1.7, "over_the_bulk's": 0.317, "quanta_with_the_chemical_potential_shifted_by_eV": {"-0.2": 10.5, "-0.1": 9.6, "+0.1": 12.0, "+0.2": 11.9}, "percent_in_the_up_spin": 49, "conductivity_over_the_bulk's_if_all_states_had_one_lifetime": 0.153}}, "density_of_states_at_the_chemical_potential_per_eV_and_atom_of_the_conductor": 0.86, "the_bulk's_density_of_states": 1.22, "work_function_eV": 3.83, "excess_energy_eV_per_atom": 0.96, "excess_energy_per_nominal_surface_J_m2": 2.83, "moments_in_the_atoms'_spheres_muB": {"least": -0.04, "most": 0.4, "sum": 2.38}}, "PBEsol": {"lengths_scaled_by": 0.992, "ballistic_conductance_along": {"[110]": {"in_quanta_of_2e2_over_h": 11.1, "per_area_of_the_cross_section_per_fOhm_m2": 0.629, "the_bulk's_per_fOhm_m2": 1.79, "over_the_bulk's": 0.351, "quanta_with_the_chemical_potential_shifted_by_eV": {"-0.2": 11.8, "-0.1": 9.95, "+0.1": 10.9, "+0.2": 11.2}, "conductivity_over_the_bulk's_if_all_states_had_one_lifetime": 0.115}}, "density_of_states_at_the_chemical_potential_per_eV_and_atom_of_the_conductor": 1.42, "the_bulk's_density_of_states": 1.26, "work_function_eV": 3.88, "excess_energy_eV_per_atom": 0.971, "excess_energy_per_nominal_surface_J_m2": 2.91, "moments_in_the_atoms'_spheres_muB": "none"}, "RPBE": {"lengths_scaled_by": 1.0092, "ballistic_conductance_along": {"[110]": {"in_quanta_of_2e2_over_h": 10.4, "per_area_of_the_cross_section_per_fOhm_m2": 0.57, "the_bulk's_per_fOhm_m2": 1.68, "over_the_bulk's": 0.338, "quanta_with_the_chemical_potential_shifted_by_eV": {"-0.2": 12.1, "-0.1": 9.75, "+0.1": 12.0, "+0.2": 11.7}, "percent_in_the_up_spin": 51, "conductivity_over_the_bulk's_if_all_states_had_one_lifetime": 0.124}}, "density_of_states_at_the_chemical_potential_per_eV_and_atom_of_the_conductor": 1.37, "the_bulk's_density_of_states": 1.33, "work_function_eV": 3.66, "excess_energy_eV_per_atom": 0.854, "excess_energy_per_nominal_surface_J_m2": 2.47, "moments_in_the_atoms'_spheres_muB": {"least": 0.0, "most": 0.11, "sum": 0.9}}, "PBEsol+SOC": {"lengths_scaled_by": 0.992, "ballistic_conductance_along": {"[110]": {"in_quanta_of_2e2_over_h": 7.86, "per_area_of_the_cross_section_per_fOhm_m2": 0.444, "the_bulk's_per_fOhm_m2": 1.8, "over_the_bulk's": 0.246, "quanta_with_the_chemical_potential_shifted_by_eV": {"-0.2": 8.65, "-0.1": 7.18, "+0.1": 8.14, "+0.2": 7.23}, "conductivity_over_the_bulk's_if_all_states_had_one_lifetime": 0.0625}}, "density_of_states_at_the_chemical_potential_per_eV_and_atom_of_the_conductor": 1.42, "the_bulk's_density_of_states": 1.3}}, "agreement_on_the_conductance_per_area": {"[110]": {"range_across_methods_as_percent_of_their_mean": 34, "it_is": "below the bulk's in every method"}}, "inside_the_wire": {"about": "In r²SCAN. The shares of the conductance along [110] weigh each state by its projections on the atoms' spheres, which favour d orbitals.", "a_bond_joins_atoms_of_the_ideal_cut_within_A": 3.44, "percent_of_the_bulk's_bonds_lost": 22, "mean_change_in_a_bond's_length_percent": -2.1, "widest_distance_across_between_nuclei_A": 12.0, "percent_of_atoms_that_lost_a_bond": 67, "percent_of_the_conductance_on_those": 71}, "structure_in_r²SCAN": {"repeat_A": [[4.6793, 0.0, 0.0]], "currents'_directions": {"[110]": [1.0, 0.0, 0.0]}, "atoms_A": [["Ta", 0.0, 5.081, 10.176], ["Ta", 2.34, 6.669, 10.176], ["Ta", 2.34, 3.395, 10.176], ["Ta", 2.34, 5.063, 12.489], ["Ta", 2.34, 5.063, 7.863], ["Ta", 0.0, 6.687, 12.489], ["Ta", 0.0, 6.687, 7.863], ["Ta", 0.0, 8.355, 10.176], ["Ta", 0.0, 3.416, 7.914], ["Ta", 0.0, 3.416, 12.437], ["Ta", 0.0, 1.777, 10.176], ["Ta", 2.34, 8.334, 12.437], ["Ta", 2.34, 8.334, 7.915], ["Ta", 2.34, 1.767, 7.809], ["Ta", 2.34, 1.767, 12.543], ["Ta", 2.34, 9.973, 10.176], ["Ta", 0.0, 5.013, 14.774], ["Ta", 0.0, 5.013, 5.577], ["Ta", 2.34, 6.737, 14.774], ["Ta", 2.34, 6.737, 5.578], ["Ta", 2.34, 3.504, 5.639], ["Ta", 2.34, 3.504, 14.713], ["Ta", 0.0, 9.983, 12.543], ["Ta", 2.34, 0.329, 10.176], ["Ta", 0.0, 9.983, 7.809], ["Ta", 0.0, 8.246, 14.713], ["Ta", 0.0, 8.246, 5.639], ["Ta", 0.0, 0.311, 7.939], ["Ta", 0.0, 0.311, 12.412], ["Ta", 0.0, 1.905, 5.758], ["Ta", 0.0, 1.905, 14.594], ["Ta", 0.0, 11.421, 10.176], ["Ta", 2.34, 9.845, 14.594], ["Ta", 2.34, 9.845, 5.758], ["Ta", 2.34, 11.439, 12.412], ["Ta", 2.34, 11.439, 7.939]], "their_moments_muB": [-0.04, -0.04, 0.04, 0.02, 0.02, 0.02, 0.02, 0.04, 0.01, 0.01, -0.04, 0.01, 0.01, -0.04, -0.04, -0.04, -0.03, -0.03, -0.03, -0.03, 0.04, 0.04, -0.04, 0.05, -0.04, 0.04, 0.04, 0.19, 0.19, 0.4, 0.4, 0.05, 0.4, 0.4, 0.19, 0.19]}, "notes_on_the_results": {"doubts": ["It has moments in r²SCAN, unlike the bulk in these runs. r²SCAN tends to overestimate a metal's moments, so they may be too large or spurious.", "The methods differ by over half on the largest moment, which is part of their spread."]}, "run_times": ["r²SCAN relaxation of a bulk crystal, in VASP, 2 runs (1 atoms): 11 to 31 s each on 16 vCPUs (AMD EPYC, Intel Xeon).", "r²SCAN bands of a bulk crystal, in VASP (1 atoms): 319 s on 16 vCPUs (Intel Xeon).", "PBEsol relaxation of a bulk crystal, in VASP, 2 runs (1 atoms): 5 to 12 s each on 16 vCPUs (AMD EPYC, Intel Xeon).", "PBEsol bands of a bulk crystal, in VASP (1 atoms): 77 s on 16 vCPUs (AMD EPYC).", "RPBE relaxation of a bulk crystal, in VASP, 2 runs (1 atoms): 8 to 14 s each on 16 vCPUs (AMD EPYC).", "RPBE bands of a bulk crystal, in VASP (1 atoms): 88 s on 16 vCPUs (AMD EPYC).", "PBEsol bands with spin–orbit coupling of a bulk crystal, in VASP (1 atoms): 309 s on 16 vCPUs (Intel Xeon).", "PBEsol relaxation of a wire, in VASP, 2 runs (36 atoms): 2,030 to 2,405 s each on 32 vCPUs (AMD EPYC, Intel Xeon).", "r²SCAN relaxation of a wire, in VASP, 2 runs (36 atoms): 2,084 to 3,920 s each on 32 vCPUs (AMD EPYC).", "r²SCAN single point of a wire, in VASP, 3 runs (36 atoms): 2,157 to 3,346 s each on 32 vCPUs (AMD EPYC, Intel Xeon).", "r²SCAN bands of a wire, in VASP (36 atoms): 10,680 s on 32 vCPUs (Intel Xeon).", "r²SCAN single point of a bulk crystal, in VASP (1 atoms): 83 s on 16 vCPUs (Intel Xeon).", "PBEsol bands of a wire, in VASP (36 atoms): 7,313 s on 32 vCPUs (AMD EPYC).", "PBEsol single point of a wire, in VASP (36 atoms): 1,326 s on 32 vCPUs (AMD EPYC).", "PBEsol single point of a bulk crystal, in VASP (1 atoms): 39 s on 16 vCPUs (AMD EPYC).", "RPBE bands of a wire, in VASP (36 atoms): 5,725 s on 32 vCPUs (AMD EPYC).", "RPBE single point of a wire, in VASP (36 atoms): 1,442 s on 32 vCPUs (AMD EPYC).", "RPBE single point of a bulk crystal, in VASP (1 atoms): 25 s on 16 vCPUs (Intel Xeon).", "PBEsol bands with spin–orbit coupling of a wire, in VASP (36 atoms): 14,794 s on 32 vCPUs (AMD EPYC)."]}